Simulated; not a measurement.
{"material": "amorphous Si₉₂C₈ at 2.266 g/cm³", "family": "covalent amorphous films", "design": {"base": "Si", "second": "C", "second_percent": 8, "third": null, "third_percent": 0, "fourth": null, "fourth_percent": 0, "packing": 96}, "nominal_atomic_percent": {"C": 8.0, "Si": 92.0}, "method": "One cell of this glass, which learned potentials quenched from the melt and DFT then relaxed. One cell's values scatter about the glass's. Springs hindered gas molecules from forming while it was hot, and where there is Si they also hinder any O from bonding to C or H. The density is an input. So fast a quench leaves far more dangling bonds than a real film has, and the composition may really crystallise or unmix. VASP then calculated the cells in r²SCAN+rVV10 at one k-point, without spin. A cell counts as relaxed if no force is over 0.15 eV/Å. A learned potential proposes how the ions follow a strain or a field, and directions in which it slides are pinned. That can leave one cell's modulus a fifth too high. The moduli are Voigt's averages, an upper bound. Neighbours are counted within 0.4 Å of the sum of their covalent radii but not across four-membered rings, and their means are over the atoms other than hydrogen. The mean bond length averages each kind of bond's median, and leaves out bonds to hydrogen. The formation energy is from the elements' crystals and molecules, whose runs had their own cutoff and k-meshes, with no correction. The electrons' responses are plain r²SCAN's. The spectrum is of independent electrons on a finer mesh, with the empty bands raised by HSE06's shift. The index is at 633 nm, from ε∞ in a finite field, with that spectrum's dispersion. A defect's absorption can pull a cell's index below √ε∞.", "check_against_measurements": {"summary": "Against measurements on deposited films, at their measured densities, this method's mean error, and its root-mean-square error in a change, were: Young's modulus 15% high and 31% (9 cases, and 4 with no value); index 31% high and 76% (10 cases, and 7 with no value); dielectric constant κ 4% low and 23% (13 cases, and 1 with no value). Over amorphous materials of all sorts, they were 1% high and 2% for 50 bond lengths, and 1% high and 13% for 53 coordination numbers. The index did no better than predicting no change. No formation energy or thermal conductivity was compared.", "properties": {"Young's modulus": {"bar": "missed, with an error in a change of 31%, against a bar of 22% and 143% for predicting no change", "least_change_taken_as_resolved": "37%"}, "dielectric constant κ": {"bar": "missed, with an error in a change of 23%, against a bar of 15% and 40% for predicting no change", "least_change_taken_as_resolved": "27%"}, "mean bond length": {"bar": "missed, with an error in a change of 2.7% among films, against a bar of 2% and 22% for predicting no change", "least_change_taken_as_resolved": "4%"}, "mean coordination number": {"bar": "missed, with an error in a change of 13% (15% among films), against a bar of 10% and 69% for predicting no change", "least_change_taken_as_resolved": "17%"}}, "failed": {"refractive index": "an error in a change of 76%, against a bar of 3.5% and 18% for predicting no change"}}, "atoms_in_the_cell": {"C": 8, "Si": 92}, "density_g_per_cm3": 2.266, "youngs_modulus_gpa": 109.146, "mean_coordination": 3.94, "mean_bond_length_angstrom": 2.313, "formation_energy_ev_per_atom": 0.267, "pressure_gpa": -3.476, "bulk_modulus_gpa": 69.511, "shear_modulus_gpa": 44.071, "failures": [], "structure_from_the_learned_potential": {"cubic_cell_side_angstrom": 12.523, "positions_angstrom": {"C": [[11.113, 1.331, 3.671], [12.238, 3.736, 3.746], [1.588, 2.831, 6.087], [3.215, 4.701, 3.778], [4.511, 2.587, 4.806], [1.944, 1.534, 3.462], [5.045, 7.155, 4.666], [0.069, 2.847, 1.216]], "Si": [[3.415, 6.168, 5.066], [11.887, 9.57, 10.44], [11.944, 5.87, 6.171], [7.727, 5.346, 0.56], [9.091, 11.649, 9.914], [8.904, 3.307, 1.519], [8.384, 7.946, 9.393], [0.821, 11.42, 10.103], [7.557, 9.188, 1.337], [0.963, 9.446, 6.277], [11.355, 6.147, 8.461], [5.666, 12.363, 0.166], [0.795, 1.055, 6.254], [1.219, 7.264, 5.376], [10.355, 3.108, 3.626], [10.021, 8.939, 4.9], [8.93, 3.015, 5.831], [2.926, 2.975, 11.265], [2.639, 7.494, 2.051], [11.409, 6.502, 2.368], [4.501, 12.482, 9.119], [3.597, 5.472, 7.275], [10.872, 10.217, 3.045], [0.725, 10.418, 3.193], [10.326, 10.857, 11.74], [1.781, 10.764, 1.043], [7.23, 6.854, 7.489], [3.868, 11.76, 1.553], [2.634, 3.361, 7.547], [8.246, 5.504, 5.592], [5.904, 4.034, 12.483], [4.023, 11.578, 5.169], [4.701, 8.056, 3.012], [9.75, 4.751, 9.569], [2.232, 8.65, 0.098], [1.81, 12.362, 4.484], [10.243, 11.647, 7.761], [7.991, 0.193, 3.183], [5.214, 1.145, 5.58], [2.737, 2.918, 4.565], [0.265, 4.554, 2.146], [10.895, 2.503, 0.411], [4.636, 9.93, 6.822], [11.002, 0.145, 0.523], [4.135, 9.057, 11.229], [4.71, 1.224, 11.037], [2.598, 7.01, 8.739], [7.564, 1.057, 5.336], [6.771, 7.05, 2.011], [6.407, 5.92, 4.093], [12.182, 2.269, 9.314], [0.746, 6.043, 9.782], [8.025, 11.673, 6.671], [7.812, 9.711, 5.205], [2.647, 9.242, 7.895], [11.167, 9.617, 6.854], [10.749, 7.297, 0.217], [3.802, 4.989, 12.198], [3.109, 1.42, 1.96], [8.616, 1.506, 10.032], [4.241, 6.734, 10.435], [8.983, 6.341, 11.229], [4.801, 10.465, 3.255], [7.357, 10.046, 9.916], [2.58, 5.205, 2.031], [10.281, 12.455, 2.788], [0.179, 2.092, 3.0], [8.484, 3.124, 8.215], [10.242, 6.558, 4.616], [10.462, 2.81, 10.678], [6.008, 8.253, 5.936], [7.107, 1.471, 1.504], [0.696, 12.408, 12.274], [0.301, 7.686, 11.548], [4.991, 3.994, 3.76], [5.525, 5.656, 8.597], [3.027, 10.681, 9.682], [0.686, 7.97, 3.218], [10.639, 8.375, 8.761], [4.516, 1.886, 7.718], [5.19, 2.737, 1.821], [6.17, 3.409, 8.616], [6.211, 10.105, 11.997], [12.456, 3.635, 5.588], [1.455, 3.682, 9.559], [11.043, 1.549, 5.607], [1.536, 2.013, 0.312], [6.563, 2.563, 10.741], [9.87, 9.353, 0.954], [6.191, 11.107, 8.182], [7.1, 10.59, 3.167], [12.395, 0.231, 8.294]]}}, "structure_relaxed_by_dft": {"cubic_cell_side_angstrom": 12.523, "positions_angstrom": {"C": [[11.128, 1.267, 3.702], [12.189, 3.709, 3.769], [1.57, 2.857, 6.101], [3.207, 4.712, 3.775], [4.522, 2.627, 4.825], [1.971, 1.561, 3.472], [5.027, 7.178, 4.668], [0.077, 2.838, 1.223]], "Si": [[3.41, 6.169, 5.047], [11.878, 9.571, 10.444], [11.923, 5.848, 6.177], [7.711, 5.348, 0.537], [9.108, 11.652, 9.891], [8.921, 3.285, 1.515], [8.398, 7.982, 9.358], [0.825, 11.431, 10.171], [7.578, 9.19, 1.357], [0.913, 9.377, 6.105], [11.349, 6.159, 8.456], [5.702, 12.377, 0.141], [0.818, 1.05, 6.296], [1.197, 7.167, 5.31], [10.308, 3.039, 3.649], [9.981, 8.904, 4.883], [8.971, 3.016, 5.806], [2.937, 2.957, 11.282], [2.64, 7.509, 2.021], [11.368, 6.458, 2.354], [4.487, 12.505, 9.094], [3.578, 5.516, 7.264], [10.922, 10.162, 3.073], [0.798, 10.41, 3.457], [10.315, 10.845, 11.731], [1.817, 10.753, 1.181], [7.219, 6.871, 7.483], [3.915, 11.786, 1.557], [2.642, 3.395, 7.54], [8.216, 5.485, 5.609], [5.891, 4.042, 12.448], [4.061, 11.606, 5.159], [4.688, 8.066, 2.997], [9.745, 4.745, 9.536], [2.218, 8.689, 0.093], [1.885, 12.441, 4.523], [10.25, 11.701, 7.702], [8.006, 0.178, 3.175], [5.261, 1.172, 5.564], [2.734, 2.954, 4.583], [0.239, 4.53, 2.171], [10.911, 2.469, 0.413], [4.618, 9.955, 6.824], [10.988, 0.115, 0.533], [4.115, 9.087, 11.196], [4.706, 1.229, 11.032], [2.556, 7.073, 8.693], [7.608, 1.053, 5.329], [6.768, 7.044, 1.996], [6.415, 5.938, 4.093], [12.279, 2.211, 9.493], [0.75, 6.073, 9.779], [7.999, 11.656, 6.661], [7.785, 9.686, 5.21], [2.581, 9.299, 7.818], [11.142, 9.642, 6.795], [10.724, 7.267, 0.201], [3.782, 5.008, 12.198], [3.13, 1.434, 1.965], [8.614, 1.509, 10.011], [4.199, 6.755, 10.405], [8.969, 6.337, 11.195], [4.813, 10.485, 3.252], [7.359, 10.066, 9.91], [2.552, 5.209, 2.032], [10.295, 12.397, 2.801], [0.169, 2.071, 3.025], [8.501, 3.114, 8.178], [10.212, 6.534, 4.628], [10.449, 2.811, 10.692], [5.979, 8.265, 5.956], [7.123, 1.478, 1.51], [0.701, 12.367, 12.383], [0.289, 7.689, 11.561], [4.998, 4.016, 3.734], [5.512, 5.652, 8.579], [3.004, 10.717, 9.637], [0.642, 7.891, 3.167], [10.658, 8.402, 8.726], [4.527, 1.9, 7.692], [5.194, 2.739, 1.805], [6.192, 3.416, 8.575], [6.217, 10.11, 11.991], [12.429, 3.64, 5.61], [1.507, 3.727, 9.574], [11.06, 1.414, 5.64], [1.542, 1.997, 0.326], [6.56, 2.565, 10.703], [9.89, 9.336, 0.962], [6.18, 11.126, 8.182], [7.104, 10.582, 3.173], [12.408, 0.227, 8.33]]}}, "run_times": ["melt and quenches on learned NEPs in LAMMPS, and an anneal on PET-MAD-S 1.6, 6 runs (100 atoms): 3,379 to 3,872 s each on 4 vCPUs (AMD EPYC).", "r²SCAN+rVV10 relaxation in VASP, 6 runs (100 atoms): 484 to 2,617 s each on 16 vCPUs (AMD EPYC).", "r²SCAN response to a field in VASP, 3 runs (100 atoms): 2,167 to 4,077 s each on 16 vCPUs (AMD EPYC).", "r²SCAN+rVV10 force constants in VASP, 3 runs (100 atoms): 469 to 745 s each on 16 vCPUs (AMD EPYC, Intel Xeon).", "r²SCAN+rVV10 elastic constants in VASP, 6 runs (100 atoms): 928 to 2,347 s each on 16 vCPUs (AMD EPYC).", "HSE06 levels in VASP, 4 runs (100 atoms): 104 to 173 s each on 16 vCPUs (AMD EPYC).", "r²SCAN optical spectrum in VASP, 4 runs (100 atoms): 641 to 985 s each on 16 vCPUs (AMD EPYC).", "r²SCAN response to a field in VASP, with no result: 256 s on 16 vCPUs (AMD EPYC)."]}